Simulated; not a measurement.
{"material": "TiN(001) on HfO₂(100) (polar orthorhombic hafnia structure)", "family": "metal films on oxides and halides", "design": {"metal": "TiN(001)", "substrate": "o-HfO2(100)"}, "interface": "TiN(001) on HfO₂(100) (polar orthorhombic hafnia structure)", "metal_structure": "rock salt", "model": "A clean film on a clean face, at 0 K. It is strained to a common cell with at least six of its atoms to a layer, and never to a smaller one or a multiple of that, even where the two lattices match, so it usually meets the face at many different sites. The work of adhesion is the work to part them, or twice the metal's surface energy if that is less. The contact angle follows from it by the Young–Dupré equation.", "method": "r²SCAN+rVV10 with PAW at 450 eV, in the DFT code. The learned potential PET-MAD searched for the face's reconstruction and the film's placing, and DFT relaxed the lowest that it found, with the ceramic's lower half held and the film's outer layers rigid. There is no dipole correction. Each material's crystal and surface energy, and an insulator's band edges, were calculated once beforehand, and aren't among this design's timed runs.", "check_against_measurements": {"summary": "The work of adhesion was compared with published wetting, mostly read at second hand (Harding 1970, Ogino 1973, Li 1992, Gladkikh 2015, and others). Nearly all is of liquid drops, whose works were divided by 0.78, the median ratio of the liquids' measured tensions to the calculated surface energies. On 46 pairs, changes were 0.73 J/m² off, against 0.84 for predicting none, but changes of substrate alone were no better than predicting none, and Fe, Co and Ni on silica came out about 1 J/m² too low. So the least change is supported only for a change of metal. A single contact angle, fitted to all pairs, does better, at 0.60. Pairs that reacted in the laboratory were left out, though some are allowed here, such as Ti on MgO. The angle was not scored, and the height and the barrier are unchecked. Three pairs that were found later, on Y₂O₃ and BaTiO₃, were missed by 0.4 to 0.6 J/m², and leave those figures nearly as they are. Only 16 of the listed crystals were compared, so the rest are unchecked, as are films of Sb, Bi and compounds.", "properties": {"work of adhesion": {"bar": "missed, with an error in a change of 0.73 J/m² where at most 0.45 was allowed, and 73% of signs right where 80% were needed", "least_change_taken_as_resolved": "0.8 J/m²"}}, "failed": {"a work of adhesion's change between two substrates": "an error in a change of 0.68 J/m², against a bar of 0.45 and 0.60 for predicting no change"}}, "known_limit": "The work to part is the strained film's, while the metal's surface energy is the unstrained one. The contact angle, the cap on the work of adhesion and any interface energy therefore mix the two, and may be biased where the strain changes the film's area by over 5%, as it does in this cell. The size of that bias wasn't calculated.", "warnings": ["The film is perfectly ordered, and none of its elements is let gather at a face. Its contact angle is only formal."], "work_of_adhesion_J_per_m2": 1.86, "work_to_part_J_per_m2": 1.86, "work_to_part_before_sides_relax_J_per_m2": 3.08, "work_to_part_by_PET_MAD_J_per_m2": 1.45, "given_back_as_sides_relax_J_per_m2": {"film": 0.16, "ceramic": 1.06}, "contact_angle_degrees": 88, "metal_surface_energy_J_per_m2": 1.78, "ceramic_surface_energy_mean_of_both_faces_J_per_m2": 1.98, "first_layer_above_highest_ceramic_atom_angstrom": 1.84, "first_layer_to_nearest_ceramic_atom": {"N–O": {"least_angstrom": 2.66, "mean_angstrom": 2.82, "film_atoms": 13, "film_atoms_near_the_least": 13, "near_means_within_angstrom": 0.35}, "N–Hf": {"least_angstrom": 2.14, "mean_angstrom": 2.82, "film_atoms": 13, "film_atoms_near_the_least": 6, "near_means_within_angstrom": 0.35}, "Ti–O": {"least_angstrom": 1.99, "mean_angstrom": 2.1, "film_atoms": 13, "film_atoms_near_the_least": 13, "near_means_within_angstrom": 0.35}, "Ti–Hf": {"least_angstrom": 3.01, "mean_angstrom": 3.24, "film_atoms": 13, "film_atoms_near_the_least": 11, "near_means_within_angstrom": 0.35}}, "in_the_top_angstrom_of_a_cell_of_the_bare_face": "2 O and 1 Hf", "area_angstrom2": 126.6, "film_principal_strains": [0.0472, 0.0416], "angle_as_laid_between_film_shortest_in_plane_bond_and_face_shortest_repeat_degrees": 15.2, "k_mesh": [2, 2, 1], "electron_barrier_with_HSE06_edges_eV": 1.58, "ceramic_HSE06_gap_on_its_mesh_eV": 6.14, "barrier_range_over_the_middle_atoms_eV": 1.16, "barrier_definition": "The bulk's HSE06 conduction edge, lined up on the electrostatic potential at the slab's middle atoms, less the slab's r²SCAN+rVV10 Fermi level. The range is the span of those atoms' line-ups. That span is between single sites of a thin, relaxed slab, and isn't the mean's error. In 173 test designs the innermost atoms alone moved the mean by at most about 0.25 eV.", "bulk_HSE06_and_r2SCAN_edges_seconds_on_16_CPUs": 103, "crystals": ["HfO₂ is indexed in Pca21, with a = 5.230 Å, b = 5.018 Å, c = 5.045 Å, as DFT relaxed it. It started from the Materials Project's entry mp-685097, which PET-MAD relaxed first."], "structure_relaxed_by_PET_MAD": {"cell_angstrom": [[-10.036, 5.045, 0.0], [-5.018, -10.09, 0.0], [0.0, 0.0, 29.089]], "elements": ["O", "O", "O", "O", "O", "O", "O", "O", "O", "O", "Hf", "Hf", "Hf", "Hf", "Hf", "Hf", "Hf", "Hf", "Hf", "Hf", "O", "O", "O", "O", "O", "O", "O", "O", "O", "O", "O", "O", "O", "O", "O", "O", "O", "O", "O", "O", "Hf", "Hf", "Hf", "Hf", "Hf", "Hf", "Hf", "Hf", "Hf", "Hf", "O", "O", "O", "O", "O", "O", "O", "O", "O", "O", "O", "O", "O", "O", "O", "O", "O", "O", "O", "O", "Hf", "Hf", "Hf", "Hf", "Hf", "Hf", "Hf", "Hf", "Hf", "Hf", "O", "O", "O", "O", "O", "O", "O", "O", "O", "O", "O", "O", "O", "O", "O", "O", "O", "O", "O", "O", "Hf", "Hf", "Hf", "Hf", "Hf", "Hf", "Hf", "Hf", "Hf", "Hf", "O", "O", "O", "O", "O", "O", "O", "O", "O", "O", "Ti", "Ti", "Ti", "Ti", "Ti", "Ti", "Ti", "Ti", "Ti", "Ti", "Ti", "Ti", "Ti", "N", "N", "N", "N", "N", "N", "N", "N", "N", "N", "N", "N", "N", "Ti", "Ti", "Ti", "Ti", "Ti", "Ti", "Ti", "Ti", "Ti", "Ti", "Ti", "Ti", "Ti", "N", "N", "N", "N", "N", "N", "N", "N", "N", "N", "N", "N", "N", "Ti", "Ti", "Ti", "Ti", "Ti", "Ti", "Ti", "Ti", "Ti", "Ti", "Ti", "Ti", "Ti", "N", "N", "N", "N", "N", "N", "N", "N", "N", "N", "N", "N", "N", "Ti", "Ti", "Ti", "Ti", "Ti", "Ti", "Ti", "Ti", "Ti", "Ti", "Ti", "Ti", "Ti", "N", "N", "N", "N", "N", "N", "N", "N", "N", "N", "N", "N", "N"], "positions_angstrom": [[-4.989, -3.781, 5.5], [-4.989, 1.264, 5.5], [-10.007, 1.264, 5.5], [-4.989, -8.825, 5.5], [-10.007, -3.781, 5.5], [-7.564, -1.071, 5.725], [-12.582, -6.116, 5.725], [-2.546, -1.071, 5.725], [-7.564, -6.116, 5.725], [-12.582, -1.071, 5.725], [-8.83, -2.504, 6.446], [-8.83, 2.541, 6.446], [-3.812, -2.504, 6.446], [-8.83, -7.549, 6.446], [-3.812, -7.549, 6.446], [-6.225, 0.1, 6.627], [-11.243, -4.945, 6.627], [-1.207, 0.1, 6.627], [-6.225, -4.945, 6.627], [-11.243, 0.1, 6.627], [-7.291, -3.378, 7.285], [-7.291, 1.667, 7.285], [-2.273, -3.378, 7.285], [-7.291, -8.423, 7.285], [-12.309, -3.378, 7.285], [-9.915, -1.227, 7.59], [-9.915, 3.818, 7.59], [-4.897, -1.227, 7.59], [-9.915, -6.271, 7.59], [-4.897, -6.271, 7.59], [-9.905, -3.738, 8.073], [-9.905, 1.307, 8.073], [-4.887, -3.738, 8.073], [-4.887, 1.307, 8.073], [-4.887, -8.783, 8.073], [-7.247, -0.757, 8.456], [-12.265, -5.802, 8.456], [-2.229, -0.757, 8.456], [-7.247, -5.802, 8.456], [-12.265, -0.757, 8.456], [-6.222, -2.481, 9.026], [-6.222, 2.564, 9.026], [-11.24, 2.564, 9.026], [-6.222, -7.526, 9.026], [-11.24, -2.481, 9.026], [-8.882, 0.035, 9.335], [-13.9, -5.01, 9.335], [-3.864, 0.035, 9.335], [-8.882, -5.01, 9.335], [-3.864, -5.01, 9.335], [-7.889, -3.215, 9.875], [-7.889, 1.83, 9.875], [-2.871, -3.215, 9.875], [-7.889, -8.26, 9.875], [-12.907, -3.215, 9.875], [-5.222, -1.264, 10.414], [-10.24, -6.309, 10.414], [-10.24, 3.781, 10.414], [-5.222, -6.309, 10.414], [-10.24, -1.264, 10.414], [-5.222, -3.786, 10.576], [-5.222, 1.258, 10.576], [-10.24, 1.258, 10.576], [-5.222, -8.831, 10.576], [-10.24, -3.786, 10.576], [-7.863, -0.774, 11.064], [-12.834, -5.753, 11.056], [-2.862, -0.627, 11.123], [-7.914, -5.838, 11.135], [-2.875, -5.795, 11.173], [-8.897, -2.449, 11.721], [-8.87, 2.64, 11.56], [-3.721, -2.408, 11.577], [-8.978, -7.597, 11.625], [-3.915, -7.548, 11.635], [-6.142, -0.184, 12.004], [-11.163, -4.968, 11.946], [-1.251, 0.254, 12.098], [-6.266, -5.019, 11.777], [-11.302, 0.16, 11.86], [-7.238, -3.608, 12.812], [-7.506, 1.354, 12.648], [-2.478, -3.481, 12.681], [-7.46, -8.203, 12.9], [-12.398, -3.387, 12.768], [-10.287, -1.193, 13.001], [-9.825, 4.037, 12.857], [-4.933, -1.658, 13.045], [-9.888, -6.258, 13.041], [-5.054, -6.013, 12.994], [-9.937, -3.713, 13.242], [-9.959, 1.477, 13.188], [-5.059, -3.914, 15.103], [-5.021, 1.21, 13.121], [-4.824, -8.652, 13.128], [-7.628, -1.279, 13.483], [-12.342, -6.072, 13.535], [-2.226, -0.87, 13.63], [-7.531, -5.564, 15.048], [-13.076, -1.672, 15.106], [-6.893, -2.909, 14.77], [-6.323, 2.38, 14.091], [-0.818, -2.093, 14.325], [-7.857, -7.838, 14.973], [-11.072, -2.22, 14.729], [-8.784, 0.154, 14.203], [-13.542, -4.624, 14.24], [-3.932, -1.455, 14.924], [-9.535, -4.969, 14.894], [-4.943, -6.011, 15.042], [-8.947, -2.927, 15.317], [-7.688, 1.446, 15.272], [-2.35, -2.628, 15.45], [-8.59, -9.651, 15.413], [-11.604, -4.209, 15.262], [-5.961, -1.271, 15.404], [-9.87, -7.036, 15.377], [-9.56, 4.126, 15.353], [-5.898, -7.846, 15.34], [-10.363, -0.339, 15.339], [-18.961, 2.352, 17.37], [-13.079, -1.568, 17.36], [-11.733, -4.386, 17.35], [-17.452, -0.409, 17.342], [-15.798, -3.3, 17.354], [-14.366, -5.936, 17.374], [-12.813, -8.58, 17.374], [-20.223, -2.064, 17.415], [-18.554, -4.693, 17.44], [-17.024, -7.496, 17.417], [-10.476, -0.019, 17.354], [-21.306, -6.131, 17.371], [-14.714, 1.17, 17.344], [-16.886, 1.724, 17.189], [-11.058, -2.194, 17.198], [-19.558, 0.113, 17.187], [-15.242, -0.94, 17.218], [-13.762, -3.8, 17.254], [-12.225, -6.482, 17.308], [-20.728, -4.102, 17.384], [-17.968, -2.592, 17.254], [-16.455, -5.291, 17.373], [-14.954, -8.038, 17.298], [-8.332, -0.622, 17.316], [-19.141, -6.799, 17.272], [-12.592, 0.501, 17.365], [-8.358, -0.641, 19.414], [-12.624, 0.505, 19.414], [-11.065, -2.209, 19.375], [-16.863, 1.678, 19.364], [-15.3, -0.977, 19.351], [-13.747, -3.76, 19.391], [-12.232, -6.45, 19.413], [-19.539, 0.146, 19.363], [-17.975, -2.543, 19.386], [-16.443, -5.304, 19.43], [-14.922, -8.019, 19.416], [-20.725, -4.121, 19.439], [-19.173, -6.858, 19.4], [-18.975, 2.276, 19.387], [-13.175, -1.617, 19.38], [-11.633, -4.332, 19.378], [-17.423, -0.434, 19.362], [-15.862, -3.152, 19.368], [-14.341, -5.89, 19.404], [-12.806, -8.591, 19.401], [-20.125, -1.99, 19.404], [-18.578, -4.7, 19.427], [-17.047, -7.44, 19.418], [-10.479, -0.066, 19.391], [-21.284, -6.256, 19.396], [-14.734, 1.127, 19.368], [-18.968, 2.275, 21.476], [-13.178, -1.606, 21.476], [-11.634, -4.322, 21.476], [-17.424, -0.442, 21.476], [-15.88, -3.158, 21.476], [-14.336, -5.875, 21.476], [-12.792, -8.591, 21.476], [-20.126, -1.994, 21.476], [-18.582, -4.71, 21.476], [-17.038, -7.427, 21.476], [-10.476, -0.054, 21.476], [-21.284, -6.263, 21.476], [-14.722, 1.111, 21.476], [-16.845, 1.693, 21.476], [-11.055, -2.188, 21.476], [-19.547, 0.14, 21.476], [-15.301, -1.024, 21.476], [-13.757, -3.74, 21.476], [-12.213, -6.457, 21.476], [-20.705, -4.128, 21.476], [-18.003, -2.576, 21.476], [-16.459, -5.292, 21.476], [-14.915, -8.009, 21.476], [-8.353, -0.636, 21.476], [-19.161, -6.845, 21.476], [-12.599, 0.528, 21.476], [-8.353, -0.636, 23.589], [-12.599, 0.528, 23.589], [-11.055, -2.188, 23.589], [-16.845, 1.693, 23.589], [-15.301, -1.024, 23.589], [-13.757, -3.74, 23.589], [-12.213, -6.457, 23.589], [-19.547, 0.14, 23.589], [-18.003, -2.576, 23.589], [-16.459, -5.292, 23.589], [-14.915, -8.009, 23.589], [-20.705, -4.128, 23.589], [-19.161, -6.845, 23.589], [-18.968, 2.275, 23.589], [-13.178, -1.606, 23.589], [-11.634, -4.322, 23.589], [-17.424, -0.442, 23.589], [-15.88, -3.158, 23.589], [-14.336, -5.875, 23.589], [-12.792, -8.591, 23.589], [-20.126, -1.994, 23.589], [-18.582, -4.71, 23.589], [-17.038, -7.427, 23.589], [-10.476, -0.054, 23.589], [-21.284, -6.263, 23.589], [-14.722, 1.111, 23.589]]}, "structure_relaxed_by_DFT": {"cell_angstrom": [[-10.036, 5.045, 0.0], [-5.018, -10.09, 0.0], [0.0, 0.0, 29.089]], "elements": ["O", "O", "O", "O", "O", "O", "O", "O", "O", "O", "Hf", "Hf", "Hf", "Hf", "Hf", "Hf", "Hf", "Hf", "Hf", "Hf", "O", "O", "O", "O", "O", "O", "O", "O", "O", "O", "O", "O", "O", "O", "O", "O", "O", "O", "O", "O", "Hf", "Hf", "Hf", "Hf", "Hf", "Hf", "Hf", "Hf", "Hf", "Hf", "O", "O", "O", "O", "O", "O", "O", "O", "O", "O", "O", "O", "O", "O", "O", "O", "O", "O", "O", "O", "Hf", "Hf", "Hf", "Hf", "Hf", "Hf", "Hf", "Hf", "Hf", "Hf", "O", "O", "O", "O", "O", "O", "O", "O", "O", "O", "O", "O", "O", "O", "O", "O", "O", "O", "O", "O", "Hf", "Hf", "Hf", "Hf", "Hf", "Hf", "Hf", "Hf", "Hf", "Hf", "O", "O", "O", "O", "O", "O", "O", "O", "O", "O", "Ti", "Ti", "Ti", "Ti", "Ti", "Ti", "Ti", "Ti", "Ti", "Ti", "Ti", "Ti", "Ti", "N", "N", "N", "N", "N", "N", "N", "N", "N", "N", "N", "N", "N", "Ti", "Ti", "Ti", "Ti", "Ti", "Ti", "Ti", "Ti", "Ti", "Ti", "Ti", "Ti", "Ti", "N", "N", "N", "N", "N", "N", "N", "N", "N", "N", "N", "N", "N", "Ti", "Ti", "Ti", "Ti", "Ti", "Ti", "Ti", "Ti", "Ti", "Ti", "Ti", "Ti", "Ti", "N", "N", "N", "N", "N", "N", "N", "N", "N", "N", "N", "N", "N", "Ti", "Ti", "Ti", "Ti", "Ti", "Ti", "Ti", "Ti", "Ti", "Ti", "Ti", "Ti", "Ti", "N", "N", "N", "N", "N", "N", "N", "N", "N", "N", "N", "N", "N"], "positions_angstrom": [[-4.989, -3.781, 5.5], [-4.989, 1.264, 5.5], [-10.007, 1.264, 5.5], [-4.989, -8.825, 5.5], [-10.007, -3.781, 5.5], [-7.564, -1.071, 5.725], [-12.582, -6.116, 5.725], [-2.546, -1.071, 5.725], [-7.564, -6.116, 5.725], [-12.582, -1.071, 5.725], [-8.83, -2.504, 6.446], [-8.83, 2.541, 6.446], [-3.812, -2.504, 6.446], [-8.83, -7.549, 6.446], [-3.812, -7.549, 6.446], [-6.225, 0.1, 6.627], [-11.243, -4.945, 6.627], [-1.207, 0.1, 6.627], [-6.225, -4.945, 6.627], [-11.243, 0.1, 6.627], [-7.291, -3.378, 7.285], [-7.291, 1.667, 7.285], [-2.273, -3.378, 7.285], [-7.291, -8.423, 7.285], [-12.309, -3.378, 7.285], [-9.915, -1.227, 7.59], [-9.915, 3.818, 7.59], [-4.897, -1.227, 7.59], [-9.915, -6.271, 7.59], [-4.897, -6.271, 7.59], [-9.905, -3.738, 8.073], [-9.905, 1.307, 8.073], [-4.887, -3.738, 8.073], [-4.887, 1.307, 8.073], [-4.887, -8.783, 8.073], [-7.247, -0.757, 8.456], [-12.265, -5.802, 8.456], [-2.229, -0.757, 8.456], [-7.247, -5.802, 8.456], [-12.265, -0.757, 8.456], [-6.222, -2.481, 9.026], [-6.222, 2.564, 9.026], [-11.24, 2.564, 9.026], [-6.222, -7.526, 9.026], [-11.24, -2.481, 9.026], [-8.882, 0.035, 9.335], [-13.9, -5.01, 9.335], [-3.864, 0.035, 9.335], [-8.882, -5.01, 9.335], [-3.864, -5.01, 9.335], [-7.889, -3.215, 9.875], [-7.889, 1.83, 9.875], [-2.871, -3.215, 9.875], [-7.889, -8.26, 9.875], [-12.907, -3.215, 9.875], [-5.222, -1.264, 10.414], [-10.24, -6.309, 10.414], [-10.24, 3.781, 10.414], [-5.222, -6.309, 10.414], [-10.24, -1.264, 10.414], [-5.222, -3.786, 10.576], [-5.222, 1.258, 10.576], [-10.24, 1.258, 10.576], [-5.222, -8.831, 10.576], [-10.24, -3.786, 10.576], [-7.87, -0.731, 11.047], [-12.844, -5.758, 11.052], [-2.85, -0.624, 11.086], [-7.906, -5.816, 11.121], [-2.854, -5.801, 11.127], [-8.895, -2.458, 11.775], [-8.905, 2.645, 11.59], [-3.706, -2.386, 11.608], [-8.999, -7.588, 11.663], [-3.927, -7.542, 11.684], [-6.149, -0.159, 12.043], [-11.217, -4.909, 11.997], [-1.255, 0.26, 12.151], [-6.263, -5.009, 11.804], [-11.285, 0.14, 11.889], [-7.171, -3.534, 12.775], [-7.499, 1.447, 12.645], [-2.52, -3.545, 12.649], [-7.447, -8.179, 12.879], [-12.374, -3.309, 12.75], [-10.213, -1.171, 13.033], [-9.929, 3.937, 12.772], [-4.908, -1.61, 13.034], [-9.955, -6.257, 12.971], [-5.026, -6.033, 12.965], [-9.808, -3.757, 13.145], [-9.968, 1.481, 13.19], [-4.989, -3.813, 15.031], [-5.051, 1.249, 13.126], [-4.77, -8.72, 13.144], [-7.542, -1.19, 13.454], [-12.356, -5.869, 13.67], [-2.222, -0.891, 13.611], [-7.425, -5.486, 14.975], [-13.083, -1.716, 15.05], [-6.806, -2.814, 14.775], [-6.328, 2.519, 14.099], [-0.716, -2.029, 14.375], [-7.809, -7.774, 15.037], [-11.012, -2.026, 14.955], [-8.722, 0.226, 14.196], [-13.437, -4.277, 14.521], [-3.875, -1.409, 14.931], [-9.446, -4.869, 14.902], [-4.964, -5.919, 15.058], [-8.884, -2.812, 15.252], [-7.686, 1.557, 15.247], [-2.288, -2.576, 15.427], [-8.527, -9.591, 15.353], [-11.43, -4.061, 15.262], [-5.908, -1.159, 15.371], [-9.816, -6.934, 15.324], [-9.517, 4.305, 15.284], [-5.822, -7.799, 15.294], [-10.331, -0.127, 15.328], [-18.864, 2.501, 17.318], [-13.041, -1.4, 17.288], [-11.673, -4.367, 17.312], [-17.374, -0.333, 17.282], [-15.725, -3.288, 17.292], [-14.293, -5.905, 17.31], [-12.732, -8.489, 17.333], [-20.179, -2.009, 17.367], [-18.519, -4.641, 17.383], [-16.967, -7.388, 17.379], [-10.437, 0.164, 17.328], [-21.238, -5.996, 17.327], [-14.62, 1.292, 17.299], [-16.836, 1.814, 17.119], [-10.983, -2.064, 17.144], [-19.476, 0.202, 17.138], [-15.194, -0.846, 17.185], [-13.687, -3.757, 17.103], [-12.16, -6.396, 17.253], [-20.667, -4.012, 17.328], [-17.902, -2.507, 17.199], [-16.402, -5.215, 17.333], [-14.89, -7.93, 17.233], [-8.272, -0.527, 17.272], [-19.088, -6.704, 17.218], [-12.539, 0.599, 17.327], [-8.294, -0.565, 19.369], [-12.559, 0.58, 19.38], [-10.993, -2.094, 19.289], [-16.82, 1.759, 19.296], [-15.238, -0.902, 19.257], [-13.695, -3.66, 19.311], [-12.16, -6.348, 19.367], [-19.46, 0.246, 19.291], [-17.897, -2.45, 19.305], [-16.39, -5.195, 19.386], [-14.875, -7.918, 19.371], [-20.645, -4.02, 19.394], [-19.112, -6.759, 19.339], [-18.91, 2.371, 19.32], [-13.12, -1.524, 19.309], [-11.572, -4.231, 19.31], [-17.357, -0.341, 19.309], [-15.802, -3.067, 19.292], [-14.278, -5.797, 19.33], [-12.743, -8.498, 19.341], [-20.06, -1.894, 19.338], [-18.518, -4.61, 19.367], [-16.993, -7.343, 19.361], [-10.418, 0.038, 19.33], [-21.222, -6.163, 19.328], [-14.674, 1.213, 19.306], [-18.909, 2.368, 21.404], [-13.119, -1.513, 21.404], [-11.575, -4.23, 21.404], [-17.365, -0.349, 21.404], [-15.821, -3.066, 21.404], [-14.277, -5.782, 21.404], [-12.733, -8.498, 21.404], [-20.067, -1.901, 21.404], [-18.523, -4.618, 21.404], [-16.979, -7.334, 21.404], [-10.417, 0.039, 21.404], [-21.225, -6.17, 21.404], [-14.663, 1.203, 21.404], [-16.786, 1.785, 21.404], [-10.996, -2.095, 21.404], [-19.488, 0.233, 21.404], [-15.242, -0.931, 21.404], [-13.698, -3.648, 21.404], [-12.154, -6.364, 21.404], [-20.646, -4.036, 21.404], [-17.944, -2.483, 21.404], [-16.4, -5.2, 21.404], [-14.856, -7.916, 21.404], [-8.294, -0.543, 21.404], [-19.102, -6.752, 21.404], [-12.54, 0.621, 21.404], [-8.294, -0.543, 23.517], [-12.54, 0.621, 23.517], [-10.996, -2.095, 23.517], [-16.786, 1.785, 23.517], [-15.242, -0.931, 23.517], [-13.698, -3.648, 23.517], [-12.154, -6.364, 23.517], [-19.488, 0.233, 23.517], [-17.944, -2.483, 23.517], [-16.4, -5.2, 23.517], [-14.856, -7.916, 23.517], [-20.646, -4.036, 23.517], [-19.102, -6.752, 23.517], [-18.909, 2.368, 23.517], [-13.119, -1.513, 23.517], [-11.575, -4.23, 23.517], [-17.365, -0.349, 23.517], [-15.821, -3.066, 23.517], [-14.277, -5.782, 23.517], [-12.733, -8.498, 23.517], [-20.067, -1.901, 23.517], [-18.523, -4.618, 23.517], [-16.979, -7.334, 23.517], [-10.417, 0.039, 23.517], [-21.225, -6.17, 23.517], [-14.663, 1.203, 23.517]]}, "notes_on_the_results": {"warnings": ["Relaxed from where they part, the two sides would give 2.12 J/m². The work to part is less, since a side lies lower when it's relaxed as it was first made.", "In every placing that PET-MAD tried, some atom left its layer, so this interface is not abrupt."]}, "run_times": ["search of a film's placings with PET-MAD (224 atoms): 415 s on 16 vCPUs (Intel Xeon).", "r²SCAN+rVV10 relaxation of a slab, 5 runs (104 to 224 atoms): 46 to 1,823 s each on 16 vCPUs (AMD EPYC, Intel Xeon).", "r²SCAN+rVV10 levels of a slab (224 atoms): 134 s on 16 vCPUs (AMD EPYC)."]}